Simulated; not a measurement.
{"formula": "La6BiAs2Te3", "space_group": "C2/m", "property": "Bader charges", "method": {"name": "r²SCAN+rVV10, with Bader's analysis of the density", "program": "our DFT code", "known_error": "In our tests on over 100 crystals, our DFT code's and VASP's mean charges of an element differed by 0.01 e in the median, and by about 0.3 e at most, in perchlorates, where our DFT code's match a calculation with all the electrons."}, "notes": ["A Bader charge is not an oxidation state: in a salt it's usually smaller, and in an alloy it also counts how the atoms share the space.", "Our own script averages the atoms' charges, and gives any maximum of the density on a bond between two like atoms of a non-metal or metalloid to those atoms.", "Electrons between the atoms, as in an electride, count as an atom's unless the density has a maximum there.", "The values leave out spin–orbit coupling."], "structure": {"cell": {"a": 19.751, "b": 4.5, "c": 9.099, "beta": 103.85}, "sites": [["La", "4i", 0.1689, 0, 0.1068], ["La", "4i", 0.1731, 0, 0.5696], ["La", "4i", 0.4907, 0, 0.7446], ["Bi", "2a", 0, 0, 0], ["As", "4i", 0.3318, 0, 0.6643], ["Te", "2c", 0, 0, 0.5], ["Te", "4i", 0.3368, 0, 0.1661]], "relaxed_in": "r²SCAN+rVV10", "starting_structure": "a calculated one from the Alexandria database"}, "values": {"mean_charges_e": {"La": 1.56, "Bi": -1.59, "As": -1.84, "Te": -1.38}, "mean_basin_volumes_Å3": {"La": 24.3, "Bi": 43.8, "As": 36.6, "Te": 43.3}}, "ground_state": {"method": "r²SCAN+rVV10", "program": "our DFT code", "energy_above_hull_meV_per_atom": 13, "magnetic_order": "none"}, "run_times": {"this_property": ["Our DFT code, r²SCAN+rVV10 single point with Bader charges (12 atoms, 270 k-points): 39 s on 16 vCPUs (AMD EPYC)."]}}